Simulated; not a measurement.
{"formula": "Ag2Au6Sb", "space_group": "Cmmm", "property": "optical response and colour of a metal", "method": {"name": "r²SCAN", "program": "dft", "known_error": "In our tests on 21 metals, its reflectance near 633 nm missed the measured one by 4 percentage points in the median, but by 19 to 28 in copper, TiN and AuAl₂, and in an earlier test by 38 in VN."}, "notes": ["The spectrum is that of independent particles, without local fields or spin–orbit coupling. The free electrons' damping isn't calculated, but taken as 0.1 eV. The transitions between bands are smeared by 0.1 eV, and their lifetimes, which would smooth peaks and dips, are left out.", "A reflectance is a flat surface's at normal incidence, and the colour is that of its mirror reflection in daylight. They and ε are means over polarisations. The film is free-standing and has that mean ε, and the sunlight is AM1.5G. The sphere is far smaller than the wavelength, and a value for a range is a mean over photon energy.", "r²SCAN puts the filled d bands of Ag and Au too high, so any transitions from them begin too low, in a true metal by some tenths of an eV.", "The lowest plasmon is taken as the first energy at which ε₁ rises through zero with an ε₂ under 2, or under 5 if that zero is sharp."], "values": {"unscreened_plasma_energy_of_free_electrons_eV": 6.15, "least_unscreened_plasma_energy_over_polarisations_eV": 5.16, "polarisation_of_plasmon_and_onset": "along c", "lowest_plasmon_eV": null, "interband_onset_eV": null, "reflectance_percent": {"450 nm": 62, "550 nm": 78, "633 nm": 82, "650 nm": 82}, "permittivity_at_633_nm": {"ε1": -21, "ε2": 12}, "interband_ε2": {"0.5 eV": 94, "0.75 eV": 82, "1 eV": 58, "1.25 eV": 39, "1.5 eV": 24, "2 eV": 10, "3 eV": 7.1, "5 eV": 5.1}, "plasmonic_quality_−ε1/ε2_at_633_nm": 1.7, "colour_CIELAB": {"L*": 90, "a*": -2, "b*": 13, "C*": 13}, "sunlight_absorbed_by_an_opaque_piece_percent": 22, "daylight_through_a_10_nm_film_percent": 33, "width_of_hyperbolic_range_eV": 0.0, "absorption_of_a_small_sphere_in_water_um2_per_um3": {"400 to 700 nm": 23, "700 to 1350 nm": 2.1}, "mean_interband_ε2_from_800_to_2500_nm": 58}, "structure": {"cell": {"a": 8.119, "b": 14.407, "c": 2.897}, "sites": [["Ag", "4i", 0, 0.1851, 0], ["Au", "4g", 0.1661, 0, 0], ["Au", "8q", 0.1844, 0.3363, 0.5], ["Sb", "2c", 0.5, 0, 0.5]], "relaxed_in": "r²SCAN", "starting_structure": "a calculated one from the Alexandria database"}, "ground_state": {"method": "r²SCAN", "program": "dft", "energy_above_hull_meV_per_atom": 107, "magnetic_order": "none"}, "notes_on_the_results": {"notes": ["The free electrons' plasma energy is 6.15 eV (5.7 along a, 5.2 along b and 7.4 along c). The plasmon is given for light polarised along c, where the crystal conducts best. That polarisation's ε₁ first rises through zero at 6.75 eV, but with an ε₂ of 3.3 that is too damped to count as a plasmon. With such a loss a zero counts only if its width is under a fifth of its energy, and this one's width is more than that energy. That polarisation has no plasmon up to 22 eV.", "Up to 8 eV, the mean ε₂ of the transitions between bands has a local peak of 7.9 at 3.2 eV. For light polarised along c, the ε₂ of the transitions between bands is already over 1 at 0.3 eV, the lowest energy that is looked at, so no onset is given.", "At 633 nm, depending on the polarisation, it reflects 81% along a, 79% along b and 86% along c, a contrast of 7 points.", "The absorption of a small sphere of it in water has no strong, clear peak between 0.5 and 5 eV, but rises to 87 μm² per μm³ by 5 eV. The sphere's plasmon needs ε₁ near −3.5 and a small ε₂.", "From 6.75 eV to 7.25 eV, ε₁ is negative for one polarisation and positive for another, and that is the widest of several such stretches. But to count as hyperbolic it has to be larger in size than ε₂ in both, and no such range is 0.05 eV wide. Within that stretch it comes nearest at 6.99 eV, where ε is −0.48 + 3.6i along a, −0.25 + 3.3i along b and 0.11 + 3.3i along c.", "The remaining notes are on the crystal's structure and ground state.", "The crystal's relaxation began in space group C2/m with 9 atoms in the primitive cell, and ended within 0.03 Å of the higher symmetry of space group Cmmm."]}, "run_times": {"this_property": ["r²SCAN single point with independent-particle optics (9 atoms, 352 k-points, 176-point k-mesh for the optics, 135 bands, k·p interpolation between the k-points): 4.0 min on 4 vCPUs (Intel Xeon)."]}}